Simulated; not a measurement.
{"formula": "AgMo6Te6", "space_group": "C2/m", "property": "core-level shift in X-ray photoemission", "of": {"line": "Te 3d", "reference": "NiTe₂, in space group 164"}, "method": {"name": "r²SCAN without spin–orbit coupling, with a core electron lifted to the Fermi level on one atom in a supercell of 39 atoms, and the valence electrons relaxed (ΔSCF). Our own script subtracts the reference crystal's result", "program": "VASP 6.6.1", "known_error": "In our tests on 43 lines of metals it missed the measured shifts by 0.3 eV on average, and Pd's and Pt's in intermetallics were about 0.6 too high."}, "notes": ["The sites of Te are numbered as the structure lists them, and a value without a site is the mean over its atoms.", "A positive shift is a higher binding energy than the reference's. The initial-state part is from the level's depth in the ground state, and the screening part is positive where the hole is screened less well than in the reference. Satellites, vibrations and surfaces are left out.", "The level's depth is from the crystal's own cell, and the screening part from two runs of the supercell with the same settings, with the hole and without. There the hole's atom is a species of its own, and the others may have softer PAW files.", "The reference was calculated at its measured structure."], "values": {"binding_energy_from_the_fermi_level_eV": 572.25, "binding_energy_shift_eV": -0.37, "initial_state_part_eV": -0.88, "screening_part_eV": 0.51, "binding_energy_from_the_fermi_level_by_site_eV": {"Te1": 572.1, "Te2": 572.32, "Te3": 572.34}, "binding_energy_shift_by_site_eV": {"Te1": -0.52, "Te2": -0.3, "Te3": -0.28}, "initial_state_part_by_site_eV": {"Te1": -0.98, "Te2": -0.86, "Te3": -0.8}, "screening_part_by_site_eV": {"Te1": 0.46, "Te2": 0.56, "Te3": 0.52}, "counted_from": "the Fermi level", "reference_counted_from": "the Fermi level"}, "structure": {"cell": {"a": 17.676, "b": 4.57, "c": 9.269, "beta": 119.44}, "sites": [["Ag", "2a", 0, 0, 0], ["Mo", "4i", 0.1532, 0, 0.3784], ["Mo", "4i", 0.2841, 0, 0.6861], ["Mo", "4i", 0.3143, 0, 0.4341], ["Te", "4i", 0.1148, 0, 0.6389], ["Te", "4i", 0.1822, 0, 0.1006], ["Te", "4i", 0.46, 0, 0.7498]], "relaxed_in": "r²SCAN+rVV10", "starting_structure": "a measured one from the Crystallography Open Database"}, "ground_state": {"method": "r²SCAN+rVV10", "program": "our DFT code", "energy_above_hull_meV_per_atom": 0, "magnetic_order": "none"}, "run_times": {"this_property": ["VASP, r²SCAN ground state with its core levels, 2 runs: 87 s (3 atoms, 3,757 k-points) and 5.6 min (13 atoms, 288 k-points) on 16 vCPUs.", "VASP, r²SCAN ΔSCF core-level binding energy from a ground state and a core-hole run, 4 runs: from 7.0 min (39 atoms, 24 k-points) to 10 min (54 atoms, 25 k-points) on 16 vCPUs, summing to 35 min.", "Together these used 11 vCPU-hours.", "Its runs, timed or not, include those on its reference."]}}